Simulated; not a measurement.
{"formula": "Rh2MnSn", "space_group": "I4/mmm", "property": "relaxed structure and ground state", "method": {"name": "PBEsol", "program": "dft", "in_general": "The crystal is relaxed with density functional theory in a plane-wave PAW code, using PBEsol, a GGA functional, with spin. DFT starts from a learned potential's guess (PET-MAD or PET-OMat) where that lies near the starting structure, and from the starting structure too where the guess goes far. A few collinear magnetic orders are tried wherever a moment survives, and the relaxation keeps the starting symmetry unless such an order lowers it. All this is at 0 K, for perfectly ordered crystals, without zero-point energy, spin–orbit coupling, a Hubbard U or long-range dispersion forces."}, "structure": {"cell": {"a": 4.15, "c": 6.892}, "sites": [["Rh", "4d", 0, 0.5, 0.25], ["Mn", "2a", 0, 0, 0], ["Sn", "2b", 0, 0, 0.5]], "relaxed_in": "PBEsol", "starting_structure": "a measured one from the Crystallography Open Database", "before_relaxation": {"space_group": "Fm-3m", "cell": {"a": 6.242}, "sites": [["Rh", "8c", 0.25, 0.25, 0.25], ["Mn", "4a", 0, 0, 0], ["Sn", "4b", 0.5, 0.5, 0.5]]}}, "values": {"volume_Å3_per_atom": 14.84, "density_g_per_cm3": 10.62, "formation_energy_eV_per_atom": -0.384, "band_gap_eV": 0.0, "magnetic_order": "antiferromagnetic", "net_spin_moment_μB_per_formula_unit": 0.0, "largest_atomic_spin_moment_μB": 3.64}, "measured": ["The calculation began from the structure of COD 1539535 (Suits, Solid State Communications 18, 423, 1976)."], "notes_on_the_results": {"notes": ["Relaxed Rh₂MnSn: space group I4/mmm, 4 atoms in the primitive cell, 14.84 Å³ per atom, 10.62 g/cm³", "The crystal began in space group Fm-3m with 4 atoms in the primitive cell, and lost some of that symmetry.", "Neighbours: Rh has 4 Mn at 2.70 Å, 4 Sn at 2.70 Å and 4 Rh at 2.93 Å [cuboctahedron]. Mn has 8 Rh at 2.70 Å and 4 Sn at 2.93 Å [cuboctahedron]. Sn has 8 Rh at 2.70 Å and 4 Mn at 2.93 Å [cuboctahedron].", "Formation energy: −0.384 eV per atom, from fcc Rh (space group Fm-3m), α-Mn (space group I-43m, taken as ferrimagnetic, unlike the real metal) and white Sn (space group I4_1/amd; PBEsol puts this form 26 meV per atom lower than grey Sn).", "Magnetism: antiferromagnetic, with no net moment. Spins are parallel out to 4.15 Å, and opposed in all of the Mn–Mn pairs at 4.53 Å and in none at 5.87 Å. The spins form alternating (001) layers, 3.4 Å apart. In the usual cubic axes of the undistorted crystal, they are (100) layers. The moments within atomic spheres, whose radii are about 0.4 of each atom's shortest bond and so grow with it, are Mn ±3.64 μB.", "This is the lowest state found from six collinear starts. On the structure to which parallel spins first relaxed, rougher runs with fewer k-points give the states these energies in meV per Mn, by the share of Mn–Mn pairs that are opposed: parallel, 0; 1/4 at 4.39 Å and half at 6.20 Å, +39; 2/3 at 4.39 Å and 1/3 at 6.20 Å, +53; this order (2/3 at 4.39 Å and none at 6.20 Å), +55. With each relaxed and with the full k-points, this state lies 48 meV per Mn below parallel spins. The list leaves out further states, from +62 up.", "This order ends lower than in the list, after a relaxation that strains the crystal by up to 10.5%.", "Parallel spins gain 25 meV per Mn by a distortion that changes the crystal's symmetry, to which an opposed order led, and the comparison allows for that.", "Band gap (PBEsol): none, so it is a metal. Its electrons could fill whole bands, but these overlap the next by at least 1.06 eV. The density of states at the Fermi level, averaged over about 0.1 eV, is 0.22 per eV per atom."]}, "run_times": {"this_calculation": ["PBEsol single point, 9 runs (spin-polarised): from 5 s (4 atoms, 8×8×8 k-mesh, light settings) to 34 s (8 atoms, 720 k-points) on 4 vCPUs (Intel Xeon), summing to 1.8 min.", "PBEsol relaxation, 3 runs (spin-polarised): from 8 s (4 atoms, 9×9×9 k-mesh, 4 steps) to 34 s (8 atoms, 288 k-points, 8 steps) on 4 vCPUs (Intel Xeon), summing to 56 s.", "PBEsol relaxation, 3 runs (8 atoms, spin-polarised): from 7 s (384 k-points, 5 steps) to 14 s (720 k-points, 6 steps) on 16 vCPUs (AMD EPYC), summing to 28 s.", "PBEsol single point (4 atoms, 8×8×8 k-mesh, spin-polarised, light settings): 4 s on 4 vCPUs (Intel Xeon).", "PBEsol single point with band energies (8 atoms, 720 k-points, bands at 186 k-points, spin-polarised): 10 s on 16 vCPUs (AMD EPYC).", "Together these used 21 vCPU-minutes."]}}